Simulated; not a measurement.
{"formula": "ZnO", "space_group": "P6_3mc", "property": "point defect", "of": {"defect": "Zn vacancy", "site": ["Zn", "2b", "1/3", "2/3", 0.8333]}, "method": {"name": "r²SCAN supercell at one k-point, searched from several starting structures in PBEsol, corrected for its size, and set against HSE06's band edges", "program": "VASP 6.6.1, with our DFT code for the band edges and the permittivity, and pydefect 0.10.1 for the correction"}, "notes": ["At a charge of 0 or above, the vacancy's holes can bond the anions around it in many ways. So further starting structures brought those anions together, or moved one towards the empty site. The most promising new structures, if any, were also relaxed in r²SCAN, and count where it finds them clearly lower. A still lower one isn't ruled out.", "O₂ is taken as no richer than at 1000 K and 1 bar, and all else is at 0 K.", "The remaining notes are on the crystal's structure and ground state.", "A crystal with this formula and space group has been made, but this one began from another, predicted structure, and needn't have the same arrangement of atoms.", "The gap of an oxide of Zn, Cd, In or tetravalent Sn in r²SCAN is often half the real one."], "caution": "Some of these results are doubtful; see the notes after them.", "values": {"host_band_gap_eV": 2.44, "stable_charges": [2, -1, -2], "further_charges_may_be_stable": true, "transition_levels": [{"charges": "+2/-1", "above_valence_band_eV": null, "below_conduction_band_eV": null}, {"charges": "-1/-2", "above_valence_band_eV": 1.7, "below_conduction_band_eV": 0.74}], "formation_energy_with_fermi_level_at_valence_band_top_eV": {"+2": 4.26, "+1": 4.81, "0": 4.78, "-1": 5.01, "-2": 6.71}, "formation_energy_with_fermi_level_in_mid_gap_eV": 3.79, "growth_for_these_energies": {"favours_the_defect": "most", "chemical_potentials_from_elements_at_0_K_eV": {"Zn": -2.16}, "in_equilibrium_with": ["O₂ gas at 1000 K and 1 bar"]}, "opposite_growth": {"chemical_potentials_from_elements_at_0_K_eV": {"Zn": 0.0}, "in_equilibrium_with": ["elemental Zn"], "adds_to_formation_energy_eV": 2.16}, "unpaired_electrons": {"+2": 0, "-1": 1, "-2": 0}, "capture_of_a_carrier": {"charge_before": -2, "captures": "hole", "zero_phonon_line_eV": 1.7, "relaxation_energy_eV": 0.28, "mean_phonon_energy_meV": 48, "huang_rhys_factor": 5.8, "classical_barrier_to_nonradiative_capture_eV": 1.81, "emission_peak_if_radiative_eV": 1.42, "emission_width_at_300_K_eV": 0.32}}, "structure": {"cell": {"a": 3.224, "c": 15.732}, "sites": [["Zn", "2a", 0, 0, 0], ["Zn", "2b", "1/3", "2/3", 0.1665], ["Zn", "2b", "1/3", "2/3", 0.8333], ["O", "2a", 0, 0, 0.1252], ["O", "2b", "1/3", "2/3", 0.292], ["O", "2b", "1/3", "2/3", 0.9588]], "relaxed_in": "r²SCAN", "starting_structure": "a calculated one from the Open Quantum Materials Database"}, "ground_state": {"method": "r²SCAN", "program": "our DFT code", "energy_above_hull_meV_per_atom": 6, "magnetic_order": "none"}, "notes_on_the_results": {"notes": ["Charges from +2 to −2 were calculated, in a supercell of 108 atoms whose images lie 9.7 Å apart. There, at one mean-value k-point, away from Γ, VASP relaxed 31 defect structures with PBEsol, and then, with r²SCAN, the best at each charge that the defect held. A relaxation stops, often at its first step in the second functional, once it is predicted to gain under 4 meV more in the first or 8 meV in the second, and that gain is counted. One that runs out of steps may have up to 50 meV left. The size correction (after Kumagai and Oba) uses a static permittivity of 9.1 to 9.4 by axis. Of three sites it is on the one that is lowest at a charge of −2, by 0.05 and 0.09 eV in PBEsol. Its other charges were started only there, and on another site its levels may differ.", "Aligned by the mean electrostatic potential, HSE06's valence-band top lies 0.91 eV below r²SCAN's, and its conduction-band bottom 0.37 eV above r²SCAN's, whose gap is 1.16 eV with the supercell's settings. Unless it is said below, a deep level stays put while those edges move, so its depth changes by that edge's shift.", "It isn't clear whether one of its orbitals shifts with a band edge from r²SCAN to HSE06, which leaves its donor level and its acceptor level unsettled.", "At a charge of −2, its 4 nearest O (at first 1.97 Å away) move about 0.15 Å outwards. At a charge of −1, with one unpaired electron and 51% of the atoms' spin on three O, its 4 nearest O (at first 1.97 Å away) move about 0.2 Å outwards. At a charge of +2, one O atom nearby moves 2.0 Å, into the empty site, and then has 2 O at 1.49 Å.", "At a charge of −2 the defect can capture a hole from the valence-band top, which frees 1.70 eV. The atoms then move, by 1.3 amu^½ Å in mass-weighted distance, and give 0.28 eV to phonons, so the emission peaks at 1.42 eV. Of that relaxation, 0.16 eV is the correction for the cell's size, mostly for the ions' polarisation beyond it. The motion and its forces are only those within the cell. By the forces that set off that motion, the phonons' mean energy is 48 meV, and so the Huang–Rhys factor is 5.8. That makes the band 0.27 eV wide at half its height in the cold, and 0.32 eV at 300 K. The two states' parabolas cross 1.8 eV up, which is the classical barrier to capture without light. Any error in HSE06's gap passes into these energies. Stiff modes rule the phonons' mean energy, so the Huang–Rhys factor is a lower bound. In our tests in GaN, this method's emission peaks were 0.15 to 0.9 eV too low.", "These numbers aren't settled, and are only for information. Counted from the valence-band top, the runs put the level (+2/−1) at 0.25 eV.", "Only the nearest neighbours are listed, so longer bonds may be left out. HSE06 often makes so wide a gap too narrow, by a few tenths of an eV or, in the widest, by over 2 eV, so levels may lie further from one edge or both than is given, and one just inside the true gap may be missed. The edges' error also passes into the formation energies of charged states, and of those with a shallow or localised carrier.", "The remaining notes are on the crystal's structure and ground state.", "The crystal lies 6 meV per atom above another structure of this formula, a measured one (COD 2300450) in space group P6_3mc too but with its atoms arranged differently."], "on_the_method": {"known_error": "This sort of defect wasn't checked systematically, but donors' levels deeper than 0.1 eV were 0.4 eV from measured ones on average, and anion vacancies' 0.6 eV; formation energies were 0.5 eV off for Schottky and Frenkel pairs, nearly all in halides, and a like calculation of neutral oxygen vacancies was 0.8 eV off."}}, "run_times": {"this_property": ["Our DFT code, r²SCAN single point (12 atoms, 98 k-points): 8 s on 4 vCPUs (AMD EPYC).", "Our DFT code, HSE06 single point (12 atoms, 162 k-points): 40 s on 16 vCPUs (AMD EPYC).", "Our DFT code, r²SCAN single point with band energies (12 atoms, 162 k-points, bands at 4 k-points): 9 s on 4 vCPUs (AMD EPYC).", "Our DFT code, r²SCAN DFPT Γ-point phonons, permittivity and Born charges with their ground state (12 atoms, 200 k-points, 675-point k-mesh for the density and further k-points of its own for the field's response): 90 s on 16 vCPUs (AMD EPYC).", "pydefect, finite-size charge corrections, 33 runs: 2 to 4 s each on 4 vCPUs (AMD EPYC), summing to 90 s.", "Its runs, timed or not, include those on the perfect crystal, and any on an element, but not those behind its hull of competing phases."]}}